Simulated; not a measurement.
{"formula": "SmZnTl", "space_group": "P6_3/mmc", "property": "Bader charges", "method": {"name": "r²SCAN, with Bader's analysis of the density", "program": "our DFT code", "known_error": "In our tests on ten compounds of lanthanides with 4f in the core, our DFT code's charge on the lanthanide was 0.03 to 0.08 e higher than VASP's, and no other element's differed by more."}, "notes": ["A Bader charge is not an oxidation state: in a salt it's usually smaller, and in an alloy it also counts how the atoms share the space.", "Our own script averages the atoms' charges, and gives any maximum of the density on a bond between two like atoms of a non-metal or metalloid to those atoms.", "Electrons between the atoms, as in an electride, count as an atom's unless the density has a maximum there.", "The values leave out spin–orbit coupling.", "The remaining notes are on the crystal's structure and ground state.", "A real form can lie above another if it is made at high pressure or temperature. DFT can also misrank two forms, as r²SCAN puts rutile above anatase, and hcp Co above bcc.", "Sm is calculated as trivalent, with its 4f electrons held in the core, so their moment and levels are left out. Its PAW file is pslibrary's, regenerated with an added f projector that was set by agreement with VASP.", "The ground state's values with spin–orbit coupling are our DFT code's without it, plus the changes that VASP finds in r²SCAN, since our DFT code can't add it with our PAW files that hold 4f electrons in the core."], "structure": {"cell": {"a": 4.667, "c": 7.591}, "sites": [["Sm", "2a", 0, 0, 0], ["Zn", "2c", "1/3", "2/3", 0.25], ["Tl", "2d", "1/3", "2/3", 0.75]], "relaxed_in": "r²SCAN", "starting_structure": "a calculated one from the Materials Project"}, "values": {"mean_charges_e": {"Sm": 1.45, "Zn": -0.27, "Tl": -1.18}, "mean_basin_volumes_Å3": {"Sm": 20.8, "Zn": 19.7, "Tl": 31.1}}, "ground_state": {"method": "r²SCAN", "program": "our DFT code", "energy_above_hull_meV_per_atom": 48, "magnetic_order_without_4f_moments": "none"}, "notes_on_the_results": {"notes": ["The remaining notes are on the crystal's structure and ground state.", "The crystal lies 48 meV per atom above another structure of this formula, one from OQMD in space group P6_3mc."]}, "run_times": {"this_property": ["Our DFT code, r²SCAN single point with Bader charges (6 atoms, 847 k-points): 15 s on 4 vCPUs (AMD EPYC)."]}}